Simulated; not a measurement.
{"formula": "Pt", "space_group": "Fm-3m", "property": "the elastic constants, and the bulk, shear and Young's moduli", "method": {"name": "small strains, starting from the crystal as relaxed in optB88-vdW", "program": "VASP 6.6.1", "run_in": "optB88-vdW", "as_run": ["VASP strained the relaxed crystal, in optB88-vdW."], "in_general": "The cell is strained slightly along each independent direction, its atoms are relaxed, and the elastic constants are read from the stresses, in the ground state's own method and magnetic order. The moduli are Hill's means for a dense polycrystal at 0 K. They say how a perfect crystal gives at first, and nothing of when it yields or breaks. Our DFT code, VASP or ABINIT gives the forces and stresses, and our own scripts fit the constants to them. Outside our DFT code they also relax the atoms, and they correct VASP's stress for its cutoff."}, "notes": ["VASP strained the relaxed crystal, in optB88-vdW."], "values": {"bulk_modulus_in_GPa": 246, "shear_modulus_in_GPa": 47, "Young's_modulus_in_GPa": 132}, "structure": {"cell": {"a": 3.978}, "sites": [["Pt", "4a", 0, 0, 0]], "relaxed_in": "optB88-vdW", "starting_structure": "a measured one from the Crystallography Open Database"}, "notes_on_the_results": {"notes": ["Elastic constants in GPa (atoms relaxed under strains of about 2%): C₁₁ = 298, C₁₂ = 220, C₄₄ = 52.8.", "A polycrystal, by Hill's mean: bulk modulus 246 GPa, shear modulus 46.8 GPa, Young's modulus 132 GPa, Poisson's ratio 0.41."]}, "run_times": {"this_calculation": ["The learned potential PET-OMat, finite-difference Hessian to precondition DFT's relaxation, 2 runs (1 atom): 1 s each on 4 vCPUs (AMD EPYC).", "VASP, optB88-vdW relaxation in a fixed cell for the elastic constants, 2 runs (1 atom, 29×29×29 k-mesh, 1 step): 65 to 91 s each on 16 vCPUs (AMD EPYC).", "Together these used 42 vCPU-minutes."]}}